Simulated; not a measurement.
{"formula": "SrSiO3", "space_group": "P2_1/c", "property": "point defect", "of": {"defect": "Al on Si's site", "site": ["Si", "4e", 0.1586, 0.0881, 0.4081]}, "method": {"name": "HSE06 supercell at one k-point, with the atoms held where r²SCAN left them after a search in PBEsol, and corrected for its size", "program": "VASP 6.6.1, with our DFT code for the band gap and the permittivities, and pydefect 0.10.1 for the correction"}, "notes": ["This Al has no valence electron left to give once the defect's charge is −1, so at +1 the further holes are on the host's atoms. Only the nearest neighbours are listed, so longer bonds may be left out.", "The remaining notes are on the crystal's structure and ground state.", "The measured crystal that matches it was made under high pressure, and may be only metastable at normal pressure.", "A real form can lie above another if it is made at high pressure or temperature. DFT can also misrank two forms, as r²SCAN puts rutile above anatase, and hcp Co above bcc.", "The gap in r²SCAN is typically 20 to 30% too narrow, by our tests."], "caution": "Some of these results are doubtful; see the notes after them.", "values": {"host_band_gap_eV": 6.51, "stable_charges": [1, -1], "transition_levels": [{"charges": "+1/-1", "above_valence_band_eV": 1.21, "below_conduction_band_eV": 5.3}]}, "structure": {"cell": {"a": 7.476, "b": 6.079, "c": 13.487, "beta": 117}, "sites": [["Sr", "4e", 0.2151, 0.0994, 0.1256], ["Sr", "4e", 0.2565, 0.5907, 0.3404], ["Si", "4e", 0.1586, 0.0881, 0.4081], ["Si", "4e", 0.4505, 0.6498, 0.1183], ["O", "4e", 0.0122, 0.6163, 0.8529], ["O", "4e", 0.0564, 0.176, 0.8997], ["O", "4e", 0.3072, 0.0898, 0.3441], ["O", "4e", 0.318, 0.0596, 0.5422], ["O", "4e", 0.3979, 0.629, 0.5471], ["O", "4e", 0.4333, 0.6737, 0.2312]], "relaxed_in": "r²SCAN", "starting_structure": "a measured one from the Crystallography Open Database"}, "ground_state": {"method": "r²SCAN", "program": "our DFT code", "energy_above_hull_meV_per_atom": 26, "magnetic_order": "none"}, "notes_on_the_results": {"notes": ["Charges from +3 to −1 were calculated, in a supercell of 80 atoms whose images lie 9.6 Å apart. There, at one mean-value k-point, away from Γ, VASP relaxed 17 defect structures with PBEsol, and then, with r²SCAN, the best at each charge that the defect held. A relaxation stops, often at its first step in the second functional, once it is predicted to gain under 4 meV more in the first or 8 meV in the second, and that gain is counted. One that runs out of steps may have up to 50 meV left. The size correction (after Kumagai and Oba) uses a static permittivity of 7.5 to 10.2 by axis. Of two sites it is on the one that is lowest at a charge of −1, by 0.22 eV in PBEsol. Its other charges were started only there, and on another site its levels may differ.", "VASP then ran HSE06 on three of the defect's structures and on the perfect cell, with the atoms held. Those are the states that were stable in r²SCAN or might become so, and the hybrid hasn't tested any other charge. The valence-band top is the perfect cell's highest level, moved by r²SCAN's step from its k-point to the true top, and the gap of 6.5 eV is HSE06's by our DFT code.", "As the Fermi level rises through the gap, the defect's charge goes from +1 to −1. (+1/−1) lies 1.21 eV above the valence-band top and 5.30 eV below the conduction-band bottom. It takes more than one electron at once (negative U), and there the charge 0 lies 0.15 eV higher.", "Counting from the valence-band top, the study from r²SCAN's energies, in the same gap, has (+1/0) at 1.01 eV; (0/−1) at 1.26 eV.", "At a charge of −1, it has 4 O at 1.72 to 1.81 Å, where Si had 4 O at 1.60 to 1.69 Å. At a charge of +1, it has 5 O at 1.75 to 1.89 Å, where Si had 4 O at 1.60 to 1.69 Å, and lies 0.5 Å off the site, and 2 O atoms have moved 0.9 to 1.1 Å off their sites, and two O have formed a bond of 1.54 Å.", "HSE06 often makes so wide a gap too narrow, by a few tenths of an eV or, in the widest, by over 2 eV, so levels may lie further from one edge or both than is given, and one just inside the true gap may be missed.", "The remaining notes are on the crystal's structure and ground state.", "The crystal lies 26 meV per atom above another structure of this formula, a measured one (COD 2006166) in space group C2/c."], "on_the_method": {"known_error": "Only two deep acceptors' levels were checked, which were 0.06 and 0.13 eV deeper than measured."}}, "run_times": {"this_property": ["Our DFT code, r²SCAN single point (40 atoms, 18 k-points): 12 s on 4 vCPUs (AMD EPYC 9R45).", "Our DFT code, HSE06 single point with band energies (40 atoms, 12 k-points, bands at 1 k-point): 93 s on 16 vCPUs (Intel Xeon).", "Our DFT code, r²SCAN single point with band energies (40 atoms, 36 k-points, bands at 4 k-points): 27 s on 4 vCPUs (Intel Xeon 6975P-C).", "Our DFT code, r²SCAN DFPT Γ-point phonons, permittivity and Born charges with their ground state (40 atoms, 18 k-points, further k-points of its own for the field's response): 2.2 min on 16 vCPUs (AMD EPYC).", "pydefect, finite-size charge corrections, 18 runs: 2 to 3 s each on 4 vCPUs, summing to 40 s.", "Its runs, timed or not, include those on the perfect crystal, and the semilocal search for the defect's structures."]}}